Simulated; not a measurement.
{"formula": "Ba2PbYCu3O7", "space_group": "Cm", "property": "magnetic ground state among collinear orders", "method": {"name": "r²SCAN", "program": "dft", "known_error": "On insulators without a U in our tests, it told rightly whether a magnet has a net moment or is an antiferromagnet in 124 of 135, missed measured ordered moments by 0.4 μB on average, and gave an order to 9 of 22 that really have none. Its competing phases and elements may have used any of our builds. Put on one zero, their energies agreed within 0.13 meV per atom in nine of ten, but about one magnetic run in fifty ended in another state."}, "notes": ["The moments are spins alone, and a site's is that within a sphere whose radius is about 0.4 of its atom's shortest bond.", "A label such as Cu1 counts that element's sites, in the structure's order.", "The values with spin–orbit coupling rest on a further run, with no atom moved and the spins started along c. All the others leave it out."], "caution": "Some of these results are doubtful; see the notes after them.", "values": {"magnetic_order": "antiferromagnetic", "kind_of_order_is_decided_in_this_method": true, "net_moment_μB_per_formula_unit": 0.0, "site_moments_μB": {"Cu1": [0.5, -0.5], "Cu2": [0.5, -0.5]}, "with_spin_orbit": {"sizes_of_spin_moments_μB": {"Cu": {"from": 0.0, "to": 0.49}}}, "without_it_on_the_same_k_points": {"sizes_of_spin_moments_μB": {"Cu": {"from": 0.0, "to": 0.5}}}, "list_of_orders": [{"order": "the ground state's order (spins opposed in none of the Cu1–Cu2 pairs at 3.20 Å, all of the Cu1–Cu1 pairs at 3.84 Å, all of the Cu2–Cu2 pairs at 3.84 Å and all of the Cu1–Cu1 pairs at 3.86 Å)", "energy_meV_per_magnetic_atom": -62}, {"order": "spins opposed in all of the Cu1–Cu2 pairs at 3.20 Å, all of the Cu1–Cu1 pairs at 3.84 Å, all of the Cu2–Cu2 pairs at 3.84 Å and all of the Cu1–Cu1 pairs at 3.86 Å", "energy_meV_per_magnetic_atom": -60}, {"order": "parallel spins (0.1 μB on Cu)", "energy_meV_per_magnetic_atom": 0}]}, "structure": {"cell": {"a": 28.349, "b": 3.844, "c": 3.861, "beta": 97.3}, "sites": [["Ba", "2a", 0, 0, 0], ["Ba", "2a", 0.2599, 0, 0.2423], ["Pb", "2a", 0.4021, 0, 0.3807], ["Y", "2a", 0.1304, 0, 0.1201], ["Cu", "2a", 0.5736, 0, 0.5674], ["Cu", "2a", 0.6878, 0, 0.6737], ["Cu", "2a", 0.8414, 0, 0.8504], ["O", "2a", 0.0797, 0, 0.5728], ["O", "2a", 0.1816, 0, 0.668], ["O", "2a", 0.4793, 0, 0.4823], ["O", "2a", 0.5796, 0, 0.0729], ["O", "2a", 0.6817, 0, 0.1679], ["O", "2a", 0.778, 0, 0.7474], ["O", "2a", 0.9057, 0, -0.0093]], "relaxed_in": "r²SCAN", "starting_structure": "a calculated one from the Materials Project"}, "ground_state": {"method": "r²SCAN", "program": "dft", "energy_above_hull_meV_per_atom": 0}, "notes_on_the_results": {"notes": ["By their coarse meshes of k-points, the list's energies can be several meV off.", "Spins are parallel out to 3.21 Å, and opposed in all of the Cu1–Cu1 pairs at 3.84 Å and in all of the Cu2–Cu2 pairs at 3.84 Å. The spins form alternating (1 1 −1) layers, 2.7 Å apart. The pairs that O bridges at over 140° are Cu–O–Cu at 3.84 Å (170°) and 3.86 Å (170°), all opposed.", "This is the lowest state found from 11 collinear starts. The list's distances and energies, per magnetic atom, are from rougher runs with fewer k-points, on the structure relaxed from parallel spins. With the two compared states relaxed and with the full k-points, this state lies 54 meV per magnetic atom below the state without moments. The atoms that count as magnetic here are 2/3 of the Cu.", "The ground state's band edges weren't searched for again with spin–orbit coupling, so its gap with that may be too wide.", "Without a U, the gap in r²SCAN of a compound with moments on an open d shell can be several times too narrow."]}}